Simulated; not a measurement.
{"formula": "Sr2Bi2O5", "space_group": "P2_1/m", "property": "Seebeck coefficient against doping and temperature", "of": {"carriers": "holes"}, "method": {"name": "Boltzmann equation at a constant relaxation time, on HSE06's bands with spin–orbit coupling, as our own script fitted them to its levels and r²SCAN's", "program": "The DFT code and BoltzTraP2 26.3.1", "known_error": "In our only tests with gaps over 1 eV in r²SCAN, on three oxides and TiCoSb, whose gaps reach 2.2 eV, it fell short of all 14 measured coefficients, typically by a third."}, "notes": ["BoltzTraP2 interpolated the bands from 416 k-points that symmetry leaves distinct, and misses further points near the edges by about 1 meV.", "Each mass is that of one parabolic band with as many holes and the same conductivity or Seebeck coefficient.", "While one sign of carrier conducts, the coefficient depends on how the relaxation time changes with energy, and not on its length. The second set of values has scattering in proportion to the density of states, which in doped crystals missed measurements by more, nearly always falling short, and sometimes had the wrong sign.", "Doping only moves the Fermi level in the static crystal's bands, which is crude at 10²¹ per cm³. Phonon drag and polarons are left out, and whether the crystal can be so doped or so heated isn't calculated."], "caution": "Some of these results are doubtful; see the notes after them.", "values": {"net_doping_per_cm3": [1e+18, 1e+19, 1e+20, 1e+21], "seebeck_coefficient_microvolt_per_K": {"300 K": [622, 424, 227, 70], "600 K": [703, 505, 309, 134], "900 K": [751, 552, 355, 166]}, "seebeck_coefficient_with_scattering_by_density_of_states_microvolt_per_K": {"300 K": [600, 402, 207, 32], "600 K": [667, 469, 272, 96], "900 K": [716, 518, 321, 140]}, "seebeck_coefficient_by_axis_microvolt_per_K": {"best conducting": {"300 K": [624, 426, 229, 76], "600 K": [709, 511, 315, 141], "900 K": [757, 559, 361, 172]}, "second": {"300 K": [612, 413, 214, 16], "600 K": [652, 454, 254, 41], "900 K": [675, 476, 277, 66]}, "third": {"300 K": [611, 413, 220, 78], "600 K": [699, 501, 305, 127], "900 K": [746, 548, 351, 162]}}, "conductivity_over_relaxation_time_1e18_per_ohm_m_s": {"300 K": [0.021, 0.21, 2.0, 18], "600 K": [0.019, 0.19, 1.9, 17], "900 K": [0.018, 0.18, 1.7, 17]}, "conductivity_over_relaxation_time_by_axis_1e18_per_ohm_m_s": {"best conducting": {"300 K": [0.053, 0.53, 5.3, 48], "600 K": [0.05, 0.5, 5.0, 48], "900 K": [0.048, 0.48, 4.8, 47]}, "second": {"300 K": [0.008, 0.08, 0.78, 4.9], "600 K": [0.0058, 0.058, 0.56, 3.4], "900 K": [0.004, 0.04, 0.38, 2.5]}, "third": {"300 K": [0.00075, 0.0074, 0.071, 0.63], "600 K": [0.00065, 0.0065, 0.064, 0.59], "900 K": [0.00059, 0.0059, 0.059, 0.55]}}, "fermi_level_below_the_valence_band_top_eV": {"300 K": [-0.13, -0.07, -0.01, 0.12], "600 K": [-0.31, -0.19, -0.07, 0.1], "900 K": [-0.51, -0.33, -0.14, 0.07]}, "conductivity_mass_in_electron_masses": {"300 K": [1.4, 1.4, 1.4, 1.6], "600 K": [1.5, 1.5, 1.5, 1.6], "900 K": [1.6, 1.6, 1.6, 1.7]}, "seebeck_mass_in_electron_masses": {"300 K": [2.7, 2.7, 2.6, 2.4], "600 K": [2.5, 2.5, 2.5, 2.6], "900 K": [2.4, 2.4, 2.4, 2.4]}, "highest_power_factor_over_relaxation_time_1e10_W_per_m_K2_s": {"300 K": 12, "600 K": 31, "900 K": 46}, "doping_at_that_power_factor_per_cm3": {"300 K": 2e+20, "600 K": 1e+21, "900 K": 1e+21}, "seebeck_coefficient_at_that_power_factor_microvolt_per_K": {"300 K": 164, "600 K": 134, "900 K": 166}, "gap_of_these_bands_eV": 3.17}, "structure": {"cell": {"a": 7.433, "b": 6.186, "c": 7.666, "beta": 104.49}, "sites": [["Sr", "2e", 0.1058, 0.25, 0.1495], ["Sr", "2e", 0.1325, 0.25, 0.6579], ["Bi", "2e", 0.617, 0.25, 0.0364], ["Bi", "2e", 0.6333, 0.25, 0.5256], ["O", "2e", 0.5162, 0.25, 0.7518], ["O", "4f", 0.1719, 0.5106, 0.4091], ["O", "4f", 0.1865, 0.5106, 0.9276]], "relaxed_in": "r²SCAN", "starting_structure": "a calculated one from the Materials Project"}, "ground_state": {"method": "r²SCAN", "program": "dft", "energy_above_hull_meV_per_atom": 0, "magnetic_order": "none"}, "notes_on_the_results": {"notes": ["The bands are r²SCAN's, corrected by a fit to HSE06's own levels at 38 k-points. Near the edges the fit misses a point that is left out of it by about 3 meV, on average.", "The bands have a gap of 3.17 eV, against a gap of 2.62 eV in r²SCAN with spin–orbit coupling.", "Within 0.3 eV of their top, the valence bands have maxima at Γ (one valley) and at Γ (one valley, 0.19 eV lower).", "The values without an axis are for grains of all orientations side by side. In so low a symmetry the axes are the conductivity's principal ones, which are found anew at each doping and temperature. It can conduct under 5% as well along the third as it does at best, so the coefficient there is of little use.", "The highest power factor is sought among the dopings of 10¹⁷ to 10²¹ per cm³ that give the coefficient the carriers' own sign, and leave the Fermi level within 0.5 eV of the gap. At 600 and 900 K it is still rising at one of those limits.", "The remaining notes are on the crystal's structure and ground state.", "Without spin–orbit coupling, a wide gap in r²SCAN of an oxide of Bi is typically within about 10% of the measured edge of absorption."]}, "run_times": {"this_property": ["r²SCAN+SOC single point with band energies, 8 runs (18 atoms, 24 k-points): from 16 s (bands at 8 k-points) to 53 s (bands at 88 k-points) on 16 vCPUs (AMD EPYC), summing to 5.2 min.", "Gaussian-process model of a hybrid's correction to the bands, 3 runs: 1 to 3 s each on 4 vCPUs (AMD EPYC), summing to 6 s.", "HSE06+SOC single point with band energies, 4 runs (18 atoms, 18 k-points, light settings): from 52 s (bands at 6 k-points) to 63 s (bands at 9 k-points) on 32 vCPUs (AMD EPYC), summing to 3.9 min.", "BoltzTraP2, band interpolation and Boltzmann transport (18 atoms, 11 bands, 416 irreducible k-points): 6 s on 4 vCPUs (AMD EPYC).", "BoltzTraP2, band interpolation and search for valleys (18 atoms, 11 bands, 416 irreducible k-points): 4 s on 4 vCPUs (AMD EPYC).", "Together these used 3.5 vCPU-hours."]}}